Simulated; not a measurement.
{"formula": "Sn", "space_group": "Fd-3m", "property": "vacancy", "of": {"defect": "Sn vacancy", "charge": 0}, "method": {"name": "r²SCAN supercell, relaxed in a fixed cell", "program": "dft", "known_error": "In 25 pure metals the vacancy's energy was 0.3 eV from the measured one on average and up to 1.1 eV off; no alloy or metallic compound was checked, and of magnetic compounds only two oxides, whose O vacancies were 0.3 and 0.9 eV too high."}, "notes": ["The values leave out spin–orbit coupling."], "caution": "The crystal's structure or ground state is in some doubt; see the notes after the results.", "values": {"formation_energy_with_its_atom_put_in_its_element_eV": null, "element_as": null, "change_of_net_moment_muB": null}, "structure": {"origin_choice": 2, "cell": {"a": 6.566}, "sites": [["Sn", "8a", 0.125, 0.125, 0.125]], "relaxed_in": "r²SCAN", "starting_structure": "a measured one from the Crystallography Open Database"}, "ground_state": {"method": "r²SCAN", "program": "dft", "energy_above_hull_meV_per_atom": 0, "magnetic_order": "none"}, "notes_on_the_results": {"notes": ["Its energy isn't settled. The electrons or holes that it frees crowd the bands of so small a supercell, which can make its energy far too high. In a supercell of 54 atoms that repeats every 13.9 Å, the calculation gave 2.15 eV for the vacancy, against grey Sn (space group Fd-3m). A lone vacancy's energy in this crystal may be very different, so nothing here counts as a value. A learned potential (PET-OMat) gave DFT its first guess.", "The remaining notes are on the crystal's structure and ground state.", "The ground state's bands, in r²SCAN, touch or overlap only slightly, and that functional can close a real gap."]}, "run_times": {"this_property": ["The learned potential PET-OMat, relaxations of a supercell with a vacancy (53 atoms, 1 defect position): 24 s on 16 vCPUs (Intel Xeon).", "r²SCAN relaxation in a fixed cell, 3 runs (2×2×2 k-mesh): from 2.9 min (54 atoms, 3 steps) to 4.8 min (53 atoms, 6 steps) on 16 vCPUs (AMD EPYC), summing to 11 min.", "r²SCAN single point, 3 runs: from 1 s (2 atoms, 6×6×6 k-mesh) to 2.2 min (53 atoms, 2×2×2 k-mesh) on 4 vCPUs, summing to 2.3 min.", "r²SCAN single point (53 atoms, 5×5×5 k-mesh): 4.0 min on 16 vCPUs (AMD EPYC).", "Together these used 4.3 vCPU-hours.", "Its runs, timed or not, include those on the perfect crystal, but not any shared ones behind its element's energy."]}}